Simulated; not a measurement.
{"series": "Ions by the loss of H from MnH(CO)ₙ, in the gas", "what_changes": "the number of CO ligands, n", "about": "These values are gathered from the members' own records, and the series may have further members that aren't given here. A pair of members is compared in the methods that have both. The methods disagree on it if two put it in opposite orders, each by more than any stated margin, and it's otherwise too close to tell if one is within that margin. Signs are counted likewise. A percentage is null where the mean size is within the margin. Agreement between methods doesn't show that they're right.", "quantities": [{"quantity": "the threshold at 0 K of dissociative attachment, with the electron on what is lost, in eV", "methods_and_checks": ["A threshold is the least energy that an electron has to bring for the parts at rest, with no barrier or resonance calculated, and a negative one means that the step gives out energy. Single points in PySCF, in a triple-zeta basis with diffuse functions (quadruple zeta for CCSD(T)), on ωB97X-D3(BJ) structures, with a shared spin–orbit shift and, unless the value is vertical, zero-point energy. A member may never have been made. Each ion has the lowest form that any start reached. Other isomers weren't searched for, and may lie lower. Thresholds of attachment aren't checked against measurements."], "members": [{"member": "e⁻ + MnH → Mn + H⁻", "note": "The methods disagree on the spin of MnH: the quintet is lower in ωB97M-V, by up to 0.09 eV. The relaxed MnH is taken as the septet in every method.", "ωB97M-V": 0.68, "PBE0-D3(BJ)": 1.17, "r²SCAN-D4": 1.35, "B2GP-PLYP-D3(BJ)": 0.93, "CCSD(T)": 0.84}, {"member": "e⁻ + MnH(CO) → Mn(CO) + H⁻", "note": "Mn(CO) has its CO only loosely held, 4.1 Å from Mn at the nearest, with no true bond. In the reference determinant of CCSD(T), MnH(CO) is a mixture of spins (⟨S²⟩ is 6.69, against 6.00 for a pure quintet), which makes CCSD(T) and B2GP-PLYP-D3(BJ) less sure.", "ωB97M-V": 1.38, "PBE0-D3(BJ)": 2.02, "r²SCAN-D4": 2.47, "B2GP-PLYP-D3(BJ)": 1.37, "CCSD(T)": 1.32}, {"member": "e⁻ + MnH(CO)2 → Mn(CO)2 + H⁻", "note": "The methods disagree on the spin of MnH(CO)2: the triplet is lower in r²SCAN-D4 and B2GP-PLYP-D3(BJ), by up to 0.12 eV. The relaxed MnH(CO)2 is taken as the quintet in every method. In the reference determinant of B2GP-PLYP-D3(BJ), MnH(CO)2 is a mixture of spins (⟨S²⟩ is 6.59, against 6.00 for a pure quintet), which makes B2GP-PLYP-D3(BJ) less sure. Its own record has more doubts.", "ωB97M-V": 1.98, "PBE0-D3(BJ)": 1.69, "r²SCAN-D4": 1.27, "B2GP-PLYP-D3(BJ)": 1.52, "CCSD(T)": 1.78}, {"member": "e⁻ + MnH(CO)3 → Mn(CO)3 + H⁻", "note": "The methods disagree on the spin of MnH(CO)3: the singlet is lower in B2GP-PLYP-D3(BJ), by up to 0.39 eV. The relaxed MnH(CO)3 is taken as the triplet in every method. In the reference determinant of CCSD(T), MnH(CO)3 is a mixture of spins (⟨S²⟩ is 2.23, against 2.00 for a pure triplet), which makes CCSD(T) and B2GP-PLYP-D3(BJ) less sure. Its own record has more doubts.", "ωB97M-V": 1.83, "PBE0-D3(BJ)": 1.81, "r²SCAN-D4": 1.78, "B2GP-PLYP-D3(BJ)": 2.15, "CCSD(T)": 1.87}, {"member": "e⁻ + MnH(CO)4 → Mn(CO)4 + H⁻", "note": "The quartet of Mn(CO)4 lies too close to its doublet to be sure of its spin. In the reference determinant of B2GP-PLYP-D3(BJ), Mn(CO)4 is a mixture of spins (⟨S²⟩ is 1.08, against 0.75 for a pure doublet), which makes B2GP-PLYP-D3(BJ) less sure.", "ωB97M-V": 2.13, "PBE0-D3(BJ)": 1.98, "r²SCAN-D4": 2.02, "B2GP-PLYP-D3(BJ)": 2.51, "CCSD(T)": 2.27}, {"member": "e⁻ + MnH(CO)5 → Mn(CO)5 + H⁻", "ωB97M-V": 2.12, "PBE0-D3(BJ)": 2.08, "r²SCAN-D4": 2.06, "B2GP-PLYP-D3(BJ)": 2.03}], "agreement": {"margin": 0.05, "all methods": {"on_each_member's_sign": {"agree": 6, "disagree": 0}, "on_each_pair's_order": {"agree": 7, "disagree": 8}}, "PBE0-D3(BJ) against ωB97M-V": {"on_each_member's_sign": {"agree": 6, "disagree": 0}, "on_each_pair's_order": {"agree": 10, "disagree": 3, "too_close_to_tell": 2}, "mean_difference": 0.105, "mean_absolute_difference_as_percent_of_the_mean_size": 16.1, "mean_absolute_difference_in_changes_between_members_as_percent_of_their_mean_size": 68.5}, "r²SCAN-D4 against ωB97M-V": {"on_each_member's_sign": {"agree": 6, "disagree": 0}, "on_each_pair's_order": {"agree": 8, "disagree": 6, "too_close_to_tell": 1}, "mean_difference": 0.138, "mean_absolute_difference_as_percent_of_the_mean_size": 26.6, "mean_absolute_difference_in_changes_between_members_as_percent_of_their_mean_size": 118.0}, "B2GP-PLYP-D3(BJ) against ωB97M-V": {"on_each_member's_sign": {"agree": 6, "disagree": 0}, "on_each_pair's_order": {"agree": 12, "disagree": 2, "too_close_to_tell": 1}, "mean_difference": 0.065, "mean_absolute_difference_as_percent_of_the_mean_size": 14.9, "mean_absolute_difference_in_changes_between_members_as_percent_of_their_mean_size": 59.1}, "CCSD(T) against ωB97M-V": {"on_each_member's_sign": {"agree": 5, "disagree": 0}, "on_each_pair's_order": {"agree": 9, "disagree": 1}, "mean_difference": 0.016, "mean_absolute_difference_as_percent_of_the_mean_size": 7.5, "mean_absolute_difference_in_changes_between_members_as_percent_of_their_mean_size": 26.3}}}, {"quantity": "the threshold at 0 K of dissociative ionisation, in eV", "methods_and_checks": ["A threshold is the least energy that an electron has to bring for the parts at rest, with no barrier or resonance calculated, and a negative one means that the step gives out energy. Single points in PySCF, in a triple-zeta basis with diffuse functions (quadruple zeta for CCSD(T)), on ωB97X-D3(BJ) structures, with a shared spin–orbit shift and, unless the value is vertical, zero-point energy. A member may never have been made. Each ion has the lowest form that any start reached. Other isomers weren't searched for, and may lie lower. The check that follows covers only the members that are marked as within it. On 16 measured thresholds of dissociative ionisation (of halomethanes, three hydrides and three carbonyls), ωB97M-V is off by a mean of 0.25 eV (2.1%), which passes the limit of 3% that was set beforehand, as do its trends."], "members": [{"member": "e⁻ + MnH → Mn⁺ + H + 2 e⁻", "note": "The methods disagree on the spin of MnH: the quintet is lower in ωB97M-V, by up to 0.09 eV. The relaxed MnH is taken as the septet in every method.", "ωB97M-V": 9.01, "PBE0-D3(BJ)": 8.88, "r²SCAN-D4": 8.99, "B2GP-PLYP-D3(BJ)": 8.8, "CCSD(T)": 8.97}, {"member": "e⁻ + MnH(CO) → Mn(CO)⁺ + H + 2 e⁻", "note": "In the reference determinant of CCSD(T), MnH(CO) is a mixture of spins (⟨S²⟩ is 6.69, against 6.00 for a pure quintet), which makes CCSD(T) and B2GP-PLYP-D3(BJ) less sure.", "ωB97M-V": 9.26, "PBE0-D3(BJ)": 9.21, "r²SCAN-D4": 9.56, "B2GP-PLYP-D3(BJ)": 8.71, "CCSD(T)": 8.97}, {"member": "e⁻ + MnH(CO)2 → Mn(CO)2⁺ + H + 2 e⁻", "note": "The methods disagree on the spin of MnH(CO)2: the triplet is lower in r²SCAN-D4 and B2GP-PLYP-D3(BJ), by up to 0.12 eV. The relaxed MnH(CO)2 is taken as the quintet in every method. In the reference determinant of B2GP-PLYP-D3(BJ), MnH(CO)2 is a mixture of spins (⟨S²⟩ is 6.59, against 6.00 for a pure quintet), which makes B2GP-PLYP-D3(BJ) less sure.", "ωB97M-V": 8.9, "PBE0-D3(BJ)": 8.92, "r²SCAN-D4": 9.16, "B2GP-PLYP-D3(BJ)": 8.53, "CCSD(T)": 9.03}, {"member": "e⁻ + MnH(CO)3 → Mn(CO)3⁺ + H + 2 e⁻", "note": "The methods disagree on the spin of MnH(CO)3: the singlet is lower in B2GP-PLYP-D3(BJ), by up to 0.39 eV. The relaxed MnH(CO)3 is taken as the triplet in every method. CCSD(T) is unsure, since its triples move it by 0.85 eV for this value. Its own record has more doubts.", "ωB97M-V": 8.83, "PBE0-D3(BJ)": 9.07, "r²SCAN-D4": 9.76, "B2GP-PLYP-D3(BJ)": 9.13, "CCSD(T)": 9.14}, {"member": "e⁻ + MnH(CO)4 → Mn(CO)4⁺ + H + 2 e⁻", "note": "The methods disagree on the spin of Mn(CO)4⁺: the triplet is lower in r²SCAN-D4 and B2GP-PLYP-D3(BJ), by up to 0.14 eV. The relaxed Mn(CO)4⁺ is taken as the quintet in every method. The methods disagree on the spin of Mn(CO)4⁺: the singlet is lower in r²SCAN-D4, by up to 0.07 eV. The relaxed Mn(CO)4⁺ is taken as the quintet in every method. Its own record has more doubts.", "ωB97M-V": 9.35, "PBE0-D3(BJ)": 9.64, "r²SCAN-D4": 10.62, "B2GP-PLYP-D3(BJ)": 10.76, "CCSD(T)": 10.11}, {"member": "e⁻ + MnH(CO)5 → Mn(CO)5⁺ + H + 2 e⁻", "ωB97M-V": 9.96, "PBE0-D3(BJ)": 10.25, "r²SCAN-D4": 10.65, "B2GP-PLYP-D3(BJ)": 11.03}], "agreement": {"margin": 0.05, "all methods": {"on_each_member's_sign": {"agree": 6, "disagree": 0}, "on_each_pair's_order": {"agree": 8, "disagree": 6, "too_close_to_tell": 1}}, "PBE0-D3(BJ) against ωB97M-V": {"on_each_member's_sign": {"agree": 6, "disagree": 0}, "on_each_pair's_order": {"agree": 12, "disagree": 2, "too_close_to_tell": 1}, "mean_difference": 0.11, "mean_absolute_difference_as_percent_of_the_mean_size": 1.8, "mean_absolute_difference_in_changes_between_members_as_percent_of_their_mean_size": 46.1}, "r²SCAN-D4 against ωB97M-V": {"on_each_member's_sign": {"agree": 6, "disagree": 0}, "on_each_pair's_order": {"agree": 10, "disagree": 4, "too_close_to_tell": 1}, "mean_difference": 0.572, "mean_absolute_difference_as_percent_of_the_mean_size": 6.3, "mean_absolute_difference_in_changes_between_members_as_percent_of_their_mean_size": 122.1}, "B2GP-PLYP-D3(BJ) against ωB97M-V": {"on_each_member's_sign": {"agree": 6, "disagree": 0}, "on_each_pair's_order": {"agree": 11, "disagree": 4}, "mean_difference": 0.275, "mean_absolute_difference_as_percent_of_the_mean_size": 7.1, "mean_absolute_difference_in_changes_between_members_as_percent_of_their_mean_size": 201.8}, "CCSD(T) against ωB97M-V": {"on_each_member's_sign": {"agree": 5, "disagree": 0}, "on_each_pair's_order": {"agree": 4, "disagree": 5, "too_close_to_tell": 1}, "mean_difference": 0.174, "mean_absolute_difference_as_percent_of_the_mean_size": 3.4, "mean_absolute_difference_in_changes_between_members_as_percent_of_their_mean_size": 175.0}}}, {"quantity": "the threshold at 0 K of dissociative attachment, with the electron on what remains, in eV", "methods_and_checks": ["A threshold is the least energy that an electron has to bring for the parts at rest, with no barrier or resonance calculated, and a negative one means that the step gives out energy. Single points in PySCF, in a triple-zeta basis with diffuse functions (quadruple zeta for CCSD(T)), on ωB97X-D3(BJ) structures, with a shared spin–orbit shift and, unless the value is vertical, zero-point energy. A member may never have been made. Each ion has the lowest form that any start reached. Other isomers weren't searched for, and may lie lower. Thresholds of attachment aren't checked against measurements."], "members": [{"member": "e⁻ + MnH(CO) → Mn(CO)⁻ (rearranged) + H", "note": "Mn(CO)⁻ has 1 new Mn–C contact at a bonding distance (2.06 Å). So this value isn't comparable with an intact ion's. In the reference determinant of CCSD(T), MnH(CO) is a mixture of spins (⟨S²⟩ is 6.69, against 6.00 for a pure quintet), which makes CCSD(T) and B2GP-PLYP-D3(BJ) less sure. In ωB97M-V, Mn(CO)⁻ is a mixture of spins (⟨S²⟩ is 6.78, against 6.00 for a pure quintet), and no energy is corrected for that.", "ωB97M-V": 1.99, "PBE0-D3(BJ)": 2.05, "r²SCAN-D4": 2.18, "B2GP-PLYP-D3(BJ)": 1.87, "CCSD(T)": 1.91}, {"member": "e⁻ + MnH(CO)2 → Mn(CO)2⁻ + H", "note": "The methods disagree on the spin of MnH(CO)2: the triplet is lower in r²SCAN-D4 and B2GP-PLYP-D3(BJ), by up to 0.12 eV. The relaxed MnH(CO)2 is taken as the quintet in every method. The methods disagree on the spin of Mn(CO)2⁻: the quintet is lower in ωB97M-V, by up to 0.03 eV. The relaxed Mn(CO)2⁻ is taken as the triplet in every method. Its own record has more doubts.", "ωB97M-V": 2.03, "PBE0-D3(BJ)": 1.56, "r²SCAN-D4": 1.27, "B2GP-PLYP-D3(BJ)": 1.76, "CCSD(T)": 1.88}, {"member": "e⁻ + MnH(CO)3 → Mn(CO)3⁻ + H", "note": "The methods disagree on the spin of MnH(CO)3: the singlet is lower in B2GP-PLYP-D3(BJ), by up to 0.39 eV. The relaxed MnH(CO)3 is taken as the triplet in every method. The methods disagree on the spin of Mn(CO)3⁻: the singlet is lower in B2GP-PLYP-D3(BJ), by up to 0.24 eV. The relaxed Mn(CO)3⁻ is taken as the triplet in every method. Its own record has more doubts.", "ωB97M-V": 1.49, "PBE0-D3(BJ)": 1.04, "r²SCAN-D4": 0.79, "B2GP-PLYP-D3(BJ)": 2.02, "CCSD(T)": 1.27}, {"member": "e⁻ + MnH(CO)4 → Mn(CO)4⁻ + H", "note": "ωB97M-V is 0.39 eV from CCSD(T) for this value, so the main value is unsure. The double hybrid lies 0.72 eV outside the other functionals' range for this value. Either side may be wrong, as where one determinant describes a species badly.", "ωB97M-V": 0.93, "PBE0-D3(BJ)": 0.41, "r²SCAN-D4": 0.19, "B2GP-PLYP-D3(BJ)": -0.53, "CCSD(T)": 0.55}, {"member": "e⁻ + MnH(CO)5 → Mn(CO)5⁻ + H", "note": "ωB97M-V lies 0.48 eV outside the other functionals' range for this value, so the main value is unsure. In smaller compounds of transition metals where it did so, CCSD(T) usually lay towards the others. The double hybrid lies 1.11 eV outside the other functionals' range for this value. Either side may be wrong, as where one determinant describes a species badly.", "ωB97M-V": 0.65, "PBE0-D3(BJ)": 0.16, "r²SCAN-D4": -0.02, "B2GP-PLYP-D3(BJ)": -1.13}], "agreement": {"margin": 0.05, "all methods": {"on_each_member's_sign": {"agree": 3, "disagree": 2}, "on_each_pair's_order": {"agree": 7, "disagree": 2, "too_close_to_tell": 1}}, "PBE0-D3(BJ) against ωB97M-V": {"on_each_member's_sign": {"agree": 5, "disagree": 0}, "on_each_pair's_order": {"agree": 9, "disagree": 0, "too_close_to_tell": 1}, "mean_difference": -0.374, "mean_absolute_difference_as_percent_of_the_mean_size": 28.1, "mean_absolute_difference_in_changes_between_members_as_percent_of_their_mean_size": 31.4}, "r²SCAN-D4 against ωB97M-V": {"on_each_member's_sign": {"agree": 4, "disagree": 0, "too_close_to_tell": 1}, "on_each_pair's_order": {"agree": 9, "disagree": 0, "too_close_to_tell": 1}, "mean_difference": -0.536, "mean_absolute_difference_as_percent_of_the_mean_size": 43.2, "mean_absolute_difference_in_changes_between_members_as_percent_of_their_mean_size": 51.6}, "B2GP-PLYP-D3(BJ) against ωB97M-V": {"on_each_member's_sign": {"agree": 3, "disagree": 2}, "on_each_pair's_order": {"agree": 7, "disagree": 2, "too_close_to_tell": 1}, "mean_difference": -0.62, "mean_absolute_difference_as_percent_of_the_mean_size": 58.7, "mean_absolute_difference_in_changes_between_members_as_percent_of_their_mean_size": 156.0}, "CCSD(T) against ωB97M-V": {"on_each_member's_sign": {"agree": 4, "disagree": 0}, "on_each_pair's_order": {"agree": 5, "disagree": 0, "too_close_to_tell": 1}, "mean_difference": -0.207, "mean_absolute_difference_as_percent_of_the_mean_size": 12.9, "mean_absolute_difference_in_changes_between_members_as_percent_of_their_mean_size": 25.5}}}]}